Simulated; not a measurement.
{"material": "amorphous SiO₂/largely crystalline HfO₂ with an oxide layer of 75% Al and 25% Ba", "family": "dipole layers between amorphous silica and largely crystalline hafnia", "design": {"dopant": "Ba", "codopant": "Al", "share": 75}, "added_cations_1e14_per_cm2": {"Al": 5.44, "Ba": 1.81}, "method": "Learned potentials made this structure. NEP89 quenched the two films, and PET-MAD relaxed them, and then, with every mass set to 25 u, melted the middle of the stack at 5000 K, held it at 3200 K for 4.5 ps, cooled it to 1400 K in 9 ps and then to 100 K, and relaxed it. r²SCAN at 500 eV (PAW, Γ point, dipole correction) then relaxed it for up to 12 steps, towards 0.12 eV/Å. Atoms tagged 0 stayed where the potentials put them, and those tagged 2 moved as one body. The undoped stacks' and crystalline oxides' values were calculated beforehand in the DFT code, with the same PAW files. A threshold shift is the vacuum step of a blank, which is the same stack with a layer of HfO₂, less this stack's.", "check_against_measurements": "This method missed its check: for six elements, differences between mean shifts were 0.32 V off, where 0.25 was allowed and predicting no change gives 0.44. That supports a large change's direction, and not its size. The other quantities are unchecked. Measured with Al alone, in other stacks: +40 mV for each 10¹⁴/cm² (Suarez-Segovia et al., IEEE Electron Device Letters), and +0.12 V for 0.56 nm of its oxide (Zheng et al., IEEE Transactions on Electron Devices, 2022). No measured shift was compared for Ba.", "limits": "There is no silicon channel, gate metal or fixed charge, and the layer was put at the interface by hand. The potentials have no explicit long-range electrostatics. PET-MAD's energies favour large dipoles more than r²SCAN's do, so it probably exaggerates differences between layers. The slab's free faces can set its gap. The melt's height is fixed by an assumed volume for each oxide, which the added thickness mostly repeats.", "note": "This is one small glass. Its step scatters from glass to glass by 0.6 to 1.2 V, depending on the layer, so only the mean of many is a prediction. A state's shares are as the DFT code divides it among the atoms, and another division would give other shares.", "zero_of_the_shifts": "The blank only adds HfO₂ to HfO₂, which should shift nothing, yet its vacuum step lies 0.26 ± 0.05 V from that of the stack with no layer, for an unknown cause. So the zero of these shifts is unsure by about that much, and those from the blank were mostly more negative than the measured ones.", "threshold_shift_of_all_cells_V": {"mean": -0.43, "standard_error": 0.08, "cells": 127, "mean_from_the_stack_with_no_layer": -0.165}, "r2SCAN": {"vacuum_step_hafnia_less_silica_eV": -1.246, "slab_gap_eV": 4.262, "highest_filled_state_shares": {"Si": 0.0, "O": 0.95, "Hf": 0.05, "Al": 0.0, "Ba": 0.0}, "lowest_empty_state_shares": {"Si": 0.0, "O": 0.4, "Hf": 0.6, "Al": 0.0, "Ba": 0.0}, "threshold_shift_V": -0.595, "largest_force_left_eV_per_angstrom": 0.104, "dopants": {"Al": {"effective_coordination_number": 3.9, "oxygen_bond_angstrom": 1.763, "share_of_its_oxygens_on_Si": 0.53, "share_of_its_oxygens_on_Hf": 0.47}, "Ba": {"effective_coordination_number": 6.14, "oxygen_bond_angstrom": 2.803, "share_of_its_oxygens_on_Si": 0.69, "share_of_its_oxygens_on_Hf": 0.54}}, "Si_O_Si_bridges": 41, "oxygens_on_one_Si": 14, "O_O_bonds": 0}, "structure_from_the_learned_potentials": {"cell_angstrom": [10.5, 10.5, 29.0], "elements": "Si O O O O Si Si O O O Si O Si O O Si Si O Si Si O O O O O O O Si O O Si O O O O O O O Si O Si Si O O Si O Si O O O O Si O O O O Si O O O Si O O Si O O Si O O Si Si Si O O O O Hf O O Hf Hf O O O O O Hf O O O O O Hf O O O Hf O O O O O O Hf O O Hf Hf Hf O O O O O Hf O O Hf Hf Hf O O Hf O O Hf O O O O Hf Hf O O Hf O Hf O Hf Hf O Hf Hf O O Al O O O O O O Ba O Al Al O Al Ba Al Al O O", "tags": "1111101001001000110101010100110100111100100110101001001000011110010110111121112112111211121211222122111121221212211111122222212121221122221222221111111111111111111", "positions_angstrom": [[9.225, 3.426, 12.467], [6.735, 10.262, 11.969], [3.228, 9.063, 10.762], [8.93, 9.226, 12.655], [6.492, 1.909, 10.534], [1.683, 9.349, 6.027], [9.051, 7.06, 9.716], [3.358, 4.165, 8.623], [4.925, 0.256, 5.785], [8.337, 8.486, 10.2], [9.61, 0.079, 6.212], [5.833, 0.377, 8.252], [3.225, 1.869, 11.527], [0.012, 7.313, 8.904], [5.95, 8.423, 5.455], [5.747, 9.278, 8.521], [8.06, 1.908, 10.088], [2.756, 3.32, 12.042], [7.364, 8.308, 6.299], [6.142, 1.295, 12.004], [2.105, 6.207, 7.87], [0.205, 3.984, 12.297], [8.967, 1.576, 6.033], [6.644, 2.299, 13.14], [4.511, 8.769, 7.576], [5.536, 8.616, 9.962], [7.072, 8.589, 7.883], [4.584, 9.181, 5.982], [8.735, 0.499, 10.528], [2.118, 0.74, 11.916], [1.116, 0.447, 8.332], [4.525, 1.231, 12.26], [8.209, 4.13, 6.724], [3.106, 8.949, 5.304], [1.907, 5.667, 13.002], [0.426, 5.107, 15.272], [3.691, 5.036, 16.21], [1.952, 7.278, 14.976], [8.014, 2.541, 6.956], [8.266, 6.064, 8.624], [8.177, 9.684, 11.322], [0.682, 6.831, 7.499], [0.907, 7.991, 6.42], [1.144, 8.873, 12.164], [5.528, 6.672, 13.42], [1.533, 2.036, 8.317], [9.255, 2.016, 15.135], [8.243, 2.182, 8.527], [1.654, 5.072, 10.379], [2.145, 10.183, 7.339], [6.48, 2.259, 6.548], [1.854, 9.815, 11.117], [10.131, 0.107, 7.769], [10.202, 5.732, 6.843], [4.893, 7.264, 14.8], [7.892, 6.78, 6.13], [8.597, 5.654, 7.074], [3.987, 2.076, 7.357], [8.492, 9.428, 5.892], [9.135, 6.29, 11.129], [1.001, 6.198, 14.257], [3.742, 6.554, 9.873], [8.761, 3.06, 10.978], [5.31, 1.259, 6.989], [0.48, 10.253, 5.333], [3.517, 1.894, 9.951], [3.064, 2.584, 8.555], [1.111, 10.274, 9.784], [4.764, 7.443, 12.178], [2.675, 5.5, 9.19], [4.296, 7.846, 10.69], [1.655, 4.516, 11.904], [1.381, 3.685, 17.528], [6.105, 3.73, 15.526], [2.027, 9.272, 21.882], [1.588, 0.698, 17.493], [9.06, 9.233, 19.184], [3.725, 9.004, 16.448], [9.026, 9.272, 21.881], [4.252, 9.37, 18.286], [1.958, 7.087, 19.48], [3.778, 8.946, 23.695], [3.904, 0.088, 20.035], [7.843, 7.665, 19.526], [0.095, 10.371, 20.119], [2.023, 1.3, 21.681], [1.954, 3.838, 19.493], [0.467, 5.226, 20.065], [3.953, 7.213, 18.515], [5.526, 4.021, 21.881], [7.422, 2.7, 18.981], [9.027, 4.024, 21.884], [5.995, 6.751, 19.148], [5.271, 0.596, 17.85], [3.776, 1.254, 23.635], [0.276, 6.506, 23.645], [3.778, 10.385, 22.164], [0.528, 9.568, 14.771], [7.277, 6.504, 23.64], [2.028, 4.024, 21.879], [1.556, 6.34, 17.655], [9.31, 0.629, 18.095], [3.249, 2.341, 19.32], [5.313, 1.838, 19.259], [0.279, 3.694, 23.694], [10.443, 7.701, 19.57], [5.526, 7.8, 23.271], [0.276, 10.387, 22.165], [7.247, 3.99, 17.318], [7.275, 3.695, 23.696], [0.497, 2.387, 19.746], [0.276, 8.948, 23.694], [9.024, 1.301, 21.684], [3.305, 5.241, 20.015], [3.39, 6.902, 16.33], [8.559, 3.17, 15.999], [2.238, 9.049, 19.032], [9.031, 1.725, 19.658], [9.12, 6.098, 19.561], [9.026, 7.801, 23.271], [9.028, 6.552, 21.687], [3.778, 6.504, 23.643], [5.526, 2.549, 23.27], [5.524, 1.3, 21.684], [0.276, 1.254, 23.637], [1.91, 0.62, 19.511], [7.275, 8.946, 23.695], [9.29, 2.229, 13.529], [5.524, 6.548, 21.687], [7.657, 0.085, 20.039], [9.027, 2.549, 23.27], [2.026, 7.802, 23.274], [9.291, 5.091, 17.801], [7.294, 5.272, 20.048], [0.277, 5.139, 22.172], [5.528, 9.271, 21.879], [3.778, 5.138, 22.169], [7.277, 1.253, 23.641], [10.335, 10.326, 16.469], [7.277, 5.136, 22.169], [2.025, 6.552, 21.69], [2.027, 2.549, 23.267], [7.278, 10.387, 22.167], [3.776, 3.695, 23.694], [7.14, 7.092, 13.438], [8.598, 6.354, 12.777], [8.24, 4.583, 13.164], [5.47, 5.084, 13.2], [8.7, 0.517, 15.456], [6.038, 8.549, 18.246], [0.33, 1.853, 15.611], [6.575, 5.882, 17.507], [7.062, 8.728, 15.818], [9.332, 8.764, 17.22], [4.476, 3.507, 16.267], [0.408, 5.095, 17.006], [10.114, 6.988, 13.663], [6.558, 3.891, 13.824], [3.071, 10.015, 14.302], [1.77, 2.245, 16.56], [10.417, 8.777, 13.363], [5.288, 3.35, 17.877], [3.326, 2.26, 15.818]]}, "structure_after_r2SCAN": {"cell_angstrom": [10.5, 10.5, 29.0], "elements": "Si O O O O Si Si O O O Si O Si O O Si Si O Si Si O O O O O O O Si O O Si O O O O O O O Si O Si Si O O Si O Si O O O O Si O O O O Si O O O Si O O Si O O Si O O Si Si Si O O O O Hf O O Hf Hf O O O O O Hf O O O O O Hf O O O Hf O O O O O O Hf O O Hf Hf Hf O O O O O Hf O O Hf Hf Hf O O Hf O O Hf O O O O Hf Hf O O Hf O Hf O Hf Hf O Hf Hf O O Al O O O O O O Ba O Al Al O Al Ba Al Al O O", "tags": "1111101001001000110101010100110100111100100110101001001000011110010110111121112112111211121211222122111121221212211111122222212121221122221222221111111111111111111", "positions_angstrom": [[9.396, 3.255, 12.441], [6.772, 10.154, 11.954], [3.33, 9.018, 10.861], [9.008, 9.191, 12.686], [6.567, 1.846, 10.53], [1.683, 9.349, 6.027], [9.09, 6.995, 9.728], [3.358, 4.165, 8.623], [4.925, 0.256, 5.785], [8.344, 8.372, 10.258], [9.61, 0.079, 6.212], [5.833, 0.377, 8.252], [3.278, 1.775, 11.515], [0.012, 7.313, 8.904], [5.95, 8.423, 5.455], [5.747, 9.278, 8.521], [8.127, 1.824, 10.074], [2.839, 3.239, 12.014], [7.364, 8.308, 6.299], [6.216, 1.201, 11.98], [2.105, 6.207, 7.87], [0.329, 3.92, 12.302], [8.967, 1.576, 6.033], [6.797, 2.138, 13.125], [4.511, 8.769, 7.576], [5.574, 8.583, 9.946], [7.072, 8.589, 7.883], [4.584, 9.181, 5.982], [8.759, 0.387, 10.49], [2.186, 0.632, 11.928], [1.116, 0.447, 8.332], [4.604, 1.161, 12.217], [8.209, 4.13, 6.724], [3.106, 8.949, 5.304], [2.077, 5.624, 12.912], [0.679, 4.948, 15.17], [4.028, 4.813, 16.142], [2.215, 7.104, 14.954], [8.014, 2.541, 6.956], [8.266, 6.064, 8.624], [8.23, 9.593, 11.344], [0.682, 6.831, 7.499], [0.907, 7.991, 6.42], [1.109, 8.7, 11.946], [5.738, 6.502, 13.319], [1.533, 2.036, 8.317], [9.577, 1.765, 15.037], [8.243, 2.182, 8.527], [1.664, 5.018, 10.354], [2.145, 10.183, 7.339], [6.48, 2.259, 6.548], [1.905, 9.743, 11.08], [10.131, 0.107, 7.769], [10.202, 5.732, 6.843], [5.123, 7.063, 14.708], [7.892, 6.78, 6.13], [8.597, 5.654, 7.074], [3.987, 2.076, 7.357], [8.492, 9.428, 5.892], [9.272, 6.169, 11.095], [1.205, 6.102, 14.208], [3.754, 6.532, 9.878], [8.911, 2.93, 10.951], [5.31, 1.259, 6.989], [0.48, 10.253, 5.333], [3.521, 1.839, 9.927], [3.064, 2.584, 8.555], [1.188, 10.243, 9.756], [4.918, 7.341, 12.145], [2.675, 5.5, 9.19], [4.373, 7.788, 10.693], [1.762, 4.448, 11.868], [1.737, 3.426, 17.369], [6.429, 3.59, 15.45], [2.45, 8.983, 21.735], [1.964, 0.463, 17.332], [9.468, 8.962, 19.042], [4.096, 8.774, 16.33], [9.448, 8.983, 21.733], [4.651, 9.117, 18.158], [2.347, 6.846, 19.379], [4.2, 8.656, 23.547], [4.325, -0.164, 19.888], [8.245, 7.393, 19.384], [0.5, 10.115, 19.972], [2.446, 1.01, 21.533], [2.366, 3.58, 19.326], [0.873, 4.958, 19.926], [4.321, 6.966, 18.405], [5.949, 3.731, 21.733], [7.806, 2.41, 18.881], [9.45, 3.735, 21.737], [6.39, 6.488, 19.032], [5.715, 0.316, 17.709], [4.199, 0.964, 23.488], [0.698, 6.216, 23.498], [4.201, 10.096, 22.017], [0.87, 9.379, 14.593], [7.699, 6.215, 23.493], [2.45, 3.734, 21.732], [1.919, 6.074, 17.563], [9.717, 0.363, 17.96], [3.642, 2.072, 19.158], [5.723, 1.546, 19.13], [0.702, 3.405, 23.546], [10.845, 7.444, 19.445], [5.949, 7.51, 23.123], [0.698, 10.098, 22.018], [7.604, 3.742, 17.239], [7.698, 3.405, 23.548], [0.914, 2.122, 19.602], [0.698, 8.658, 23.546], [9.447, 1.011, 21.536], [3.736, 4.953, 19.871], [3.695, 6.663, 16.276], [8.881, 2.884, 15.931], [2.632, 8.805, 18.898], [9.444, 1.453, 19.522], [9.524, 5.835, 19.433], [9.448, 7.511, 23.124], [9.45, 6.262, 21.539], [4.2, 6.214, 23.495], [5.948, 2.259, 23.123], [5.947, 1.01, 21.537], [0.699, 0.964, 23.49], [2.306, 0.375, 19.353], [7.697, 8.656, 23.548], [9.511, 2.009, 13.433], [5.947, 6.258, 21.54], [8.082, -0.2, 19.902], [9.449, 2.259, 23.122], [2.448, 7.512, 23.127], [9.661, 4.825, 17.683], [7.707, 4.986, 19.899], [0.7, 4.85, 22.024], [5.95, 8.981, 21.731], [4.2, 4.848, 22.022], [7.7, 0.963, 23.494], [10.729, 10.076, 16.335], [7.7, 4.846, 22.021], [2.448, 6.262, 21.542], [2.449, 2.259, 23.119], [7.7, 10.097, 22.02], [4.199, 3.405, 23.547], [7.338, 6.929, 13.339], [8.801, 6.168, 12.75], [8.422, 4.408, 13.15], [5.67, 4.921, 13.063], [9.06, 0.253, 15.35], [6.426, 8.272, 18.113], [0.665, 1.63, 15.461], [6.941, 5.631, 17.393], [7.374, 8.572, 15.726], [9.739, 8.502, 17.073], [4.822, 3.289, 16.191], [0.765, 4.842, 16.892], [10.288, 6.873, 13.635], [6.753, 3.754, 13.746], [3.455, 9.493, 14.044], [2.13, 1.997, 16.384], [10.53, 8.67, 13.268], [5.666, 3.077, 17.774], [3.698, 2.054, 15.689]]}, "run_times": ["melt and quench of 2 cells with the learned potential PET-MAD, 64 runs (163 atoms): 2,420 to 5,878 s each on 4 vCPUs (AMD EPYC, Intel Xeon).", "r²SCAN relaxation, 127 runs (163 atoms): 106 to 1,000 s each on 16 vCPUs (AMD EPYC, Intel Xeon).", "HSE06 single point, 4 runs (163 atoms): 404 to 1,352 s each on 16 vCPUs (AMD EPYC, Intel Xeon)."]}